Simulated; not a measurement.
{"formula": "C12H16FNO5", "space_group": "P2_1", "property": "Bader charges", "method": {"name": "r²SCAN+rVV10, with Bader's analysis of the density", "program": "our DFT code", "known_error": "In our tests on over 100 crystals, our DFT code's and VASP's mean charges of an element differed by 0.01 e in the median, and by about 0.3 e at most, in perchlorates, where our DFT code's match a calculation with all the electrons."}, "notes": ["Sites are numbered by element in the order of the structure's list, and are given only where an element's atoms differ by 0.05 e or more.", "A Bader charge is not an oxidation state: in a salt it's usually smaller, and in an alloy it also counts how the atoms share the space.", "Our own script averages the atoms' charges, and gives any maximum of the density on a bond between two like atoms of a non-metal or metalloid to those atoms.", "The remaining notes are on the crystal's structure and ground state.", "In a crystal of molecules, the gap in r²SCAN+rVV10 was typically 35 to 45% narrower than by G₀W₀ in our tests."], "values": {"mean_charges_e": {"C": 0.35, "H": 0.23, "O": -1.18, "N": -1.27, "F": -0.7}, "charges_of_unlike_sites_e": {"C1": 0.43, "C2": 0.53, "C3": -0.03, "C4": 0.01, "C5": 0.49, "C6": -0.03, "C7": 0.88, "C8": 0.43, "C9": 0.0, "C10": 0.5, "C11": 0.53, "C12": 0.52, "H1": 0.05, "H2": 0.06, "H3": 0.03, "H4": 0.47, "H5": 0.09, "H6": 0.64, "H7": 0.07, "H8": 0.63, "H9": 0.02, "H10": 0.04, "H11": 0.06, "H12": 0.04, "H13": 0.08, "H14": 0.61, "H15": 0.65, "H16": 0.06, "O1": -1.11, "O2": -1.2, "O3": -1.17, "O4": -1.2, "O5": -1.21}, "mean_basin_volumes_Å3": {"C": 8.3, "H": 5.1, "O": 14.6, "N": 14.0, "F": 17.6}}, "structure": {"cell": {"a": 6.386, "b": 6.598, "c": 14.284, "beta": 103.2}, "sites": [["C", "2a", 0.0099, 0, 0.1698], ["C", "2a", 0.0194, 0.0768, 0.5809], ["C", "2a", 0.0478, 0.1764, 0.1215], ["C", "2a", 0.1212, 0.8219, 0.1572], ["C", "2a", 0.195, 0.9592, 0.6477], ["C", "2a", 0.193, 0.1734, 0.0622], ["C", "2a", 0.2464, 0.6576, 0.7464], ["C", "2a", 0.2647, 0.8272, 0.0986], ["C", "2a", 0.3057, -0.0014, 0.0499], ["C", "2a", 0.3709, 0.8969, 0.5965], ["C", "2a", 0.4225, 0.5838, 0.6982], ["C", "2a", 0.4658, 0.2604, 0.3396], ["H", "2a", 0.034, 0.8164, 0.8695], ["H", "2a", 0.0796, 0.4733, 0.4706], ["H", "2a", 0.0927, 0.1848, 0.54], ["H", "2a", 0.096, 0.3832, 0.7186], ["H", "2a", 0.096, 0.6835, 0.1939], ["H", "2a", 0.1714, 0.2162, 0.3628], ["H", "2a", 0.2194, 0.3115, 0.0255], ["H", "2a", 0.255, 0.6341, 0.3848], ["H", "2a", 0.2682, 0.0543, 0.7102], ["H", "2a", 0.3178, 0.7482, 0.8103], ["H", "2a", 0.2974, 0.8167, 0.5299], ["H", "2a", 0.3764, 0.3496, 0.2784], ["H", "2a", 0.4215, -0.0045, 0.0052], ["H", "2a", 0.4149, 0.3377, 0.6185], ["H", "2a", 0.4201, 0.1084, 0.5048], ["H", "2a", 0.4581, 1.0013, 0.2486], ["O", "2a", 0.0974, 0.7858, 0.6798], ["O", "2a", 0.1073, 0.684, 0.3661], ["O", "2a", 0.3247, 0.455, 0.6211], ["O", "2a", 0.3208, 0.1811, 0.3926], ["O", "2a", 0.4767, 0.075, 0.5736], ["N", "2a", 0.1345, 0.4891, 0.7714], ["F", "2a", 0.3731, 0.6542, 0.0894]], "relaxed_in": "r²SCAN+rVV10", "starting_structure": "a measured one from the Crystallography Open Database"}, "ground_state": {"method": "r²SCAN+rVV10", "program": "our DFT code", "energy_above_hull_meV_per_atom": 234, "magnetic_order": "none"}, "notes_on_the_results": {"notes": ["The basins leave out 2% of the cell, where the density is under 0.001 electrons per bohr³."]}, "run_times": {"this_property": ["Our DFT code, r²SCAN+rVV10 single point with Bader charges (70 atoms, 72 k-points): 52 s on 16 vCPUs (Intel Xeon)."]}}